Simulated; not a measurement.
{"formula": "Cu4AuZn", "space_group": "P2_1/m", "property": "Bader charges", "method": {"name": "r²SCAN, with Bader's analysis of the density", "program": "our DFT code", "known_error": "In our tests on over 100 crystals, our DFT code's and VASP's mean charges of an element differed by 0.01 e in the median, and by about 0.3 e at most, in perchlorates, where our DFT code's match a calculation with all the electrons."}, "notes": ["Sites are numbered by element in the order of the structure's list, and are given only where an element's atoms differ by 0.05 e or more.", "A Bader charge is not an oxidation state: in a salt it's usually smaller, and in an alloy it also counts how the atoms share the space.", "Our own script averages the atoms' charges, and gives any maximum of the density on a bond between two like atoms of a non-metal or metalloid to those atoms.", "Electrons between the atoms, as in an electride, count as an atom's unless the density has a maximum there.", "The values leave out spin–orbit coupling."], "values": {"mean_charges_e": {"Cu": 0.07, "Au": -0.64, "Zn": 0.34}, "charges_of_unlike_sites_e": {"Cu1": 0.18, "Cu2": 0.04, "Cu3": -0.02, "Cu4": 0.1}, "mean_basin_volumes_Å3": {"Cu": 11.7, "Au": 18.4, "Zn": 11.6}}, "structure": {"cell": {"a": 4.57, "b": 4.278, "c": 7.872, "beta": 90.39}, "sites": [["Cu", "2e", 0.1588, 0.25, 0.0011], ["Cu", "2e", 0.1675, 0.25, 0.3395], ["Cu", "2e", 0.661, 0.25, 0.5065], ["Cu", "2e", 0.6843, 0.25, 0.8271], ["Au", "2e", 0.6612, 0.25, 0.1668], ["Zn", "2e", 0.1615, 0.25, 0.6585]], "relaxed_in": "r²SCAN", "starting_structure": "a calculated one from the Alexandria database"}, "ground_state": {"method": "r²SCAN", "program": "our DFT code", "energy_above_hull_meV_per_atom": 9, "magnetic_order": "none"}, "run_times": {"this_property": ["Our DFT code, r²SCAN single point with Bader charges (12 atoms, 576 k-points): 40 s on 16 vCPUs (Intel Xeon)."]}}